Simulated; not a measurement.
{"step": "SiF2* → SiF* + F*", "covered_by": "Si*, 24 in the cell, or 17.6 a nm²", "face": "C54-TiSi₂(111)", "about": "Part of a network of reactions for the thermal atomic layer deposition of TiSi2 on itself. The slab was cut from the crystal at rev-vdW-DF2's lattice (a = 4.805, b = 8.267, c = 8.541 Å), and is 6.9 Å thick, with its lowest 42% of atoms held and Si outermost. In rev-vdW-DF2 it had the lowest surface energy of 26 endings of 9 low-index faces that aren't polar, each in its smallest cell, at chemical potentials midway between those of the film's equilibria with its two neighbouring solids. In rev-vdW-DF2's tests of this slab with Cl, CO and an adatom, a finer k-mesh than the energies' moved an energy of adsorption by up to 0.01 eV (1.1%), a wider cell (where the site was the same) by 0.006 eV (0.5%), and more held layers by 0.04 eV (3.5%), where the percentages are of those energies' mean size. The film is taken to be this form of the crystal, though it may grow in another, or be amorphous.", "method": "Plane-wave PAW DFT in our DFT code. rev-vdW-DF2 made the structures and vibrations, from starts that learned potentials proposed, and r²SCAN+rVV10, optB88-vdW and RPBE are single points on those structures. optB88-vdW is close kin to rev-vdW-DF2, so their agreement shows little. RPBE has no dispersion, so it binds large fragments too weakly, to the slab and to each other. A star marks what is adsorbed. Energies are electronic, with no zero-point energy unless they say so. PET-MAD ran with D3 dispersion. The slab is Ti24Si48, with its lowest 30 atoms held, in a cell of 1.36 nm² by 25 Å, with a dipole correction. Its k-mesh is 2×2 shifted for structures and 3×3 for energies, which are extrapolated from a Gaussian smearing of 0.2 eV. Each energy had a search for lower electronic states. rev-vdW-DF2's also tested for a magnet, and the other methods have spin only where it found one. In a bond or a structure the slab's atoms are marked (s) and the layer's (l), and z is from the slab's highest atom under the layer alone. Atoms count as bonded within 1.22 times the sum of their covalent radii plus 0.1 Å, and hollows of different stacking aren't told apart. Wavenumbers are with the slab held still, so by the reduced mass the stretch of a bond to one of its atoms is too low, by up to about half where that atom is much the lighter. The layer is held still too, so the stretch of a heavy atom's bond to one of its light atoms can be several times too low. The layer serves as the surface. Its atoms stay near their places in the lowest arrangement found in which all touch the slab, and none of the slab's moves by over about 1.8 Å. Each energy is taken against that layer alone. Whatever the equation names is added to the whole layer. Whether such a layer would form, or last at a process's temperature, isn't tested here. Each reactant and product is at its lowest found, in a cell of its own with the whole layer.", "the_layer_alone_in_rev-vdW-DF2": {"copies_by_their_bonds": {"Si to 1 Si": 9, "Si to 2 Si and 1 Ti": 6, "Si to 4 Si and 2 Ti": 3, "Si to 3 Si and 2 Ti": 2, "Si to 2 Si": 1, "Si to 2 Si and 2 Ti": 1, "Si to 3 Si and 1 Ti": 1, "Si to 1 Si and 1 Ti": 1}, "contacts_of_bonding_length_between_copies": {"Si–Si": 41}, "it_rebuilds_the_face": "It moves atoms of the slab by up to about 1.1 Å."}, "search": "The learned potential PET-MAD began 18 scans and 40 guesses with the bonds half made, and refined the lowest. Another search began from a low pose of SiF2* that DFT had relaxed, and DFT also tried pulling that apart. DFT tried only the lowest few paths, and a lower one may exist. Moves between sites are taken to be faster than the step.", "known_errors": ["Against 15 barriers of small molecules on Ru, Rh, Ir and NiAl, derived from measurements (three are those of functionals that match molecular beams, one of them RPBE), the mean absolute error was 0.41 eV (46% of the mean size) in rev-vdW-DF2, 0.50 (55%) in r²SCAN+rVV10, 0.35 (39%) in optB88-vdW and 0.16 (18%) in RPBE. On average rev-vdW-DF2 put the 7 from the gas 0.56 eV (77%) too low, the 5 splittings on the surface 0.29 eV (31%) too low and the 3 recombinations 0.28 eV (22%) too high. In rev-vdW-DF2, 29 differences between them of over 0.2 eV (0.87 on average) were 58% off, and 86% had the right sign. So rev-vdW-DF2 missed our pass mark (0.2 eV and 25%, with differences under 50% off and 85% right in sign). RPBE met it. Trends between faces are barely tested. No measured case had a halogen, a precursor or a large ligand, or was on Mo or a silicide.", "That check is of clean faces. Among spectators only two values were checked, water's binding among O on Ru and CO's barrier to burning among O on Rh (with 0.44 of a layer, against the measured 0.5), and the mean absolute error was 0.18 eV (20% of the mean size) in rev-vdW-DF2, 0.33 (37%) in r²SCAN+rVV10, 0.18 (21%) in optB88-vdW and 0.27 (30%) in RPBE. These are too few for a pass.", "A lower arrangement may exist. A fragment that is no step's reactant has seldom had such a start.", "Of 161 random states and tops on covered faces, a search twice as long from another seed found one lower by over 0.1 eV for 29 (18%), by 1.12 eV at most, and only a higher one for 25. It found one for 1 of the 2 that had none.", "In 14 random cases with no spin in the narrower cells, VASP's r²SCAN+rVV10 gave the saddles' heights over their two ends within 0.008 eV of this program's on average (1.0% of their mean size), and 0.04 eV at worst."], "outcome": "The top is a saddle that was converged on DFT's forces, with a negative curvature along its mode. DFT relaxations from its two sides gave the structures before and after it. Those could stop at 0.05 eV/Å, so either may be a shelf and no true minimum.", "top_above_the_reactants_eV": {"covered": {"rev-vdW-DF2": 1.55, "r²SCAN+rVV10": 1.55, "optB88-vdW": 1.51, "RPBE": 1.76, "range": "0.25 eV, 16% of their mean size (0.04 eV without RPBE)"}, "clean": {"rev-vdW-DF2": 0.88, "r²SCAN+rVV10": 1.01, "optB88-vdW": 0.92, "RPBE": 1.09}}, "top_above_the_free_molecule_eV": {"covered": {"rev-vdW-DF2": -1.03, "r²SCAN+rVV10": -1.3, "optB88-vdW": -1.24, "RPBE": -0.43, "range": "0.87 eV, 87% of their mean size (0.27 eV without RPBE)", "signs": "agree"}, "clean": {"rev-vdW-DF2": -0.79, "r²SCAN+rVV10": -0.99, "optB88-vdW": -0.69, "RPBE": -0.13}}, "top_above_the_products_eV": {"covered": {"rev-vdW-DF2": 1.27, "r²SCAN+rVV10": 1.33, "optB88-vdW": 1.31, "RPBE": 1.35, "range": "0.08 eV, 6% of their mean size (0.06 eV without RPBE)"}, "clean": {"rev-vdW-DF2": 0.45, "r²SCAN+rVV10": 0.47, "optB88-vdW": 0.42, "RPBE": 0.68}}, "reaction_energy_eV": {"covered": {"rev-vdW-DF2": 0.28, "r²SCAN+rVV10": 0.22, "optB88-vdW": 0.2, "RPBE": 0.42, "range": "0.22 eV, 79% of their mean size (0.08 eV without RPBE)", "signs": "agree"}, "clean": {"rev-vdW-DF2": 0.42, "r²SCAN+rVV10": 0.54, "optB88-vdW": 0.5, "RPBE": 0.41}}, "rise_of_the_top_from_the_clean_face_eV": {"rev-vdW-DF2": -0.25, "r²SCAN+rVV10": -0.31, "optB88-vdW": -0.55, "RPBE": -0.3, "range": "0.30 eV, 85% of their mean size (0.30 eV without RPBE)", "signs": "agree"}, "rates": {"about": "By transition-state theory, at kT/h over the highest in free energy of the top and the two sides, with no tunnelling, diffusion or count of equivalent paths. Where two fragments meet, a constant is per site, and is to be multiplied by both coverages. The adsorbate's atoms vibrate harmonically on a rigid slab, with imaginary modes and those under 50 cm⁻¹ raised to that, which understates the entropy of what is loosely bound. They leave out the layer's own vibrations and the entropy of its arrangements.", "°C": [200, 300, 400], "forward": {"rev-vdW-DF2_zero_point_change_to_the_top_eV": -0.04, "rev-vdW-DF2_prefactor_over_the_top_at_300_°C_per_s": "3.2e+12", "log10_rate_constant_per_s": {"rev-vdW-DF2": [-3.6, -0.7, 1.3], "r²SCAN+rVV10": [-3.7, -0.8, 1.2], "optB88-vdW": [-3.2, -0.4, 1.5], "RPBE": [-5.9, -2.6, -0.4], "range": [2.7, 2.2, 1.9], "range_without_RPBE": [0.5, 0.4, 0.3]}}, "backward": {"rev-vdW-DF2_zero_point_change_to_the_top_eV": -0.02, "rev-vdW-DF2_prefactor_over_the_top_at_300_°C_per_s": "4.9e+12", "log10_rate_constant_per_s": {"rev-vdW-DF2": [-0.6, 1.8, 3.4], "r²SCAN+rVV10": [-1.3, 1.2, 2.9], "optB88-vdW": [-1.0, 1.4, 3.1], "RPBE": [-1.4, 1.1, 2.8], "range": [0.8, 0.7, 0.6], "range_without_RPBE": [0.7, 0.6, 0.5]}}, "from_the_gas": {"about": "Of an ideal gas that is trapped at every collision, and then either leaves or takes this step, on 15 sites a nm².", "collisions_per_site_and_s_at_10_Pa": [9900.0, 9000.0, 8300.0], "log10_chance_per_collision": {"rev-vdW-DF2": [0.0, 0.0, 0.0], "r²SCAN+rVV10": [0.0, 0.0, 0.0], "optB88-vdW": [0.0, 0.0, 0.0], "RPBE": [-0.6, -1.2, -1.5], "range": [0.6, 1.2, 1.5], "range_without_RPBE": [0.0, 0.0, 0.0]}}}, "in_rev-vdW-DF2": {"apart": {"SiF2*": "Si to 2 Si", "F*": "F to 1 Si", "SiF*": "Si to 3 Si"}, "along_the_path": {"before": {"eV_against_the_top_on_the_structures_mesh": -0.74, "parting_F1–Si2_Å": 1.62, "bonded": "Si to 2 Si"}, "top": {"eV_against_the_top_on_the_structures_mesh": 0.0, "parting_F1–Si2_Å": 2.03, "bonded": "F to 1 Si; Si to 2 Si"}, "after": {"eV_against_the_top_on_the_structures_mesh": -0.79, "parting_F1–Si2_Å": 4.59, "bonded": "F to 1 Si; Si to 3 Si"}}, "at_the_top": {"bonds_to_the_slab_Å": {"F1–Si(l)": [1.86], "Si2–Si(l)": [2.35, 2.42]}, "own_bonds_Å": {"F1–Si2": 2.03, "Si2–F3": 1.61}, "bader_charge_e": -0.61, "bader_charges_e": {"F1": -0.89, "Si2": 1.14, "F3": -0.86}, "work_function_eV": {"the_layer_alone": 4.53, "with_it": 4.68}, "wavenumbers_cm-1": "225i 99 113 174 187 208 361 369 819", "structure_Å": "F1 0.00 0.00 3.45; Si2 0.90 -1.75 2.94; F3 0.64 -2.27 4.45; Si(l) -0.25 1.20 2.05; Si(l) -0.86 -2.19 1.33; Si(l) 2.70 -0.45 2.17"}}, "doubts": ["Some of these results are doubtful; see the notes after them."], "notes_on_the_results": {"doubts": ["SiF2* moves distant atoms of the slab or the layer by up to 1.51 Å, so its energy may include a change of the face itself.", "F* moves an atom of the slab or the layer by 1.16 Å, so it doesn't simply lie on the face as that was cut.", "SiF* moves distant atoms of the slab or the layer by up to 0.51 Å, so its energy may include a change of the face itself.", "In rev-vdW-DF2 1 of 7 starts of SiF* on the clean face didn't stay as they were. The lowest of those moved an atom of the surface by 2.0 Å, 0.01 eV above the given state.", "The top moves distant atoms of the slab or the layer by up to 0.53 Å, so its energy may include a change of the face itself.", "The clean face's top moves an atom of the slab by 1.31 Å, so it doesn't simply lie on the face as that was cut."]}, "run_times": ["a search for a fragment's layers with the learned potential PET-MAD (102 atoms): 2,171 s on 16 vCPUs (AMD EPYC).", "anneals by molecular dynamics, and relaxations with a learned potential, and not DFT (96 atoms): 147 s on one shared H100.", "relaxations with a learned potential, and not DFT (96 atoms): 1 s on one shared H100.", "rev-vdW-DF2 relaxation of a slab in our DFT code, 5 runs (96 atoms): 87 to 172 s each on 16 vCPUs (AMD EPYC).", "rev-vdW-DF2 single point on a slab in our DFT code, with a search for lower electronic states, 4 runs (96 to 99 atoms): 23 to 1,039 s each on 16 vCPUs (AMD EPYC, Intel Xeon).", "a search for a fragment's poses with the learned potential PET-MAD (99 atoms): 628 s on 16 vCPUs (AMD EPYC).", "a search for a step's saddles with the learned potential PET-MAD, 2 runs (99 atoms): 1,024 to 1,754 s each on 16 vCPUs (AMD EPYC).", "rev-vdW-DF2 search for a saddle and its ends in our DFT code, with the learned potential PET-MAD choosing the steps, 3 runs (99 atoms): 916 to 3,926 s each on 16 vCPUs (AMD EPYC, Intel Xeon).", "r²SCAN+rVV10 single point on a slab in our DFT code, with a search for lower electronic states, 2 runs (96 to 99 atoms): 120 to 225 s each on 16 vCPUs (AMD EPYC, Intel Xeon).", "optB88-vdW single point on a slab in our DFT code, with a search for lower electronic states, 2 runs (96 to 99 atoms): 50 to 63 s each on 16 vCPUs (AMD EPYC).", "RPBE single point on a slab in our DFT code, with a search for lower electronic states, 2 runs (96 to 99 atoms): 35 to 73 s each on 16 vCPUs (AMD EPYC, Intel Xeon).", "rev-vdW-DF2 force constants of an adsorbate by finite differences in our DFT code (99 atoms): 543 s on 16 vCPUs (AMD EPYC)."]}